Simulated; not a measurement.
{"subject": "Diffusion of one Zr adatom at an A step (with a square microfacet) of Ag(111)", "series": ["Adatoms at an A step (with a square microfacet) of Ag(111), in which the adatom changes", "Zr adatoms at an A step (with a square microfacet) of metals' close-packed faces, in which the substrate's metal changes"], "substrate": "The cell has Ag₈₀ and one adatom, in 11.53 × 11.89 Å at 90°, and is 24.9 Å high. It was cut from the fcc crystal (a = 4.077 Å in r²SCAN+rVV10), with close-packed rows along x, and its lowest 40 atoms are held. The slab is the vicinal (3 2 2) face, whose straight steps have no kinks and lie only four or five rows apart. The clean slab was relaxed in each semilocal method, also from one random shake, which found nothing lower by over 0.02 eV. No other reconstruction was tried, whatever the real face does.", "method": {"r²SCAN+rVV10": "Plane-wave PAW in the DFT code, with a cutoff of 450 eV (the middle of a smooth one), 3 × 3 k-points centred on Γ, Gaussian smearing of 0.15 eV extrapolated to zero, and a dipole correction. Spin is collinear, with a free moment. Each site and saddle is converged to 0.03 eV/Å on DFT's own forces, and each saddle's DFT curvature along its path is negative or nearly zero, unless a doubt says otherwise. Forces had an SCF tolerance of 1e-6 eV an atom, which is looser than the default. Each energy had the default, and the program's search for lower electronic states.", "PBEsol": "Converged in the same way at its own lattice constant (-0.6%), with a cutoff of 420 eV. Its points began at r²SCAN+rVV10's, and it had no search of its own for other sites or paths.", "RPBE": "Converged in the same way at its own lattice constant (+3.3%), with a cutoff of 420 eV. Its points began at r²SCAN+rVV10's, and it had no search of its own for other sites or paths.", "search": "The learned potential PET-MAD-S v1.6.0 and then PET-OMat-S v1.0.0, corrected to this case's 61 r²SCAN+rVV10 points, proposed the structures. From 19 unlike places it found 4 sites and traced 6 paths between sites, and 2 exchanges with one surface atom, of which DFT followed the lowest if it came within about 0.6 eV of the hops. Every energy here is DFT's, but which sites a saddle joins, and the stability of each point in other directions, rest on that corrected potential.", "left_out": "The energies have no zero-point or thermal part, and no spin–orbit coupling. The cell is neutral, and the surface has no defects but those named."}, "known_errors": ["Against 5 measured barriers along steps, r²SCAN+rVV10's median error is 35% (0.27 eV), and against 10 measured Ehrlich–Schwoebel barriers it is 0.15 eV (120% of their mean size), with 0.68 eV the worst. PBEsol's are 39% and 136%, and RPBE's 30% and 98%. Always guessing the median measured value would err by 18% and 0.05 eV (44%), so both miss our marks. It was noticed afterwards that one measured descent probably counts from a trap at the step's brink. Counted so, r²SCAN+rVV10's median error falls to 0.10 eV (85%), which still misses. Real steps have kinks, at which descent can be easier. On flat faces, mostly of metals, r²SCAN+rVV10's barriers have a median error of 26% against 87 measurements, which misses our mark of 20%.", "Against 26 measured adsorption energies of metal atoms, nearly all on metals, r²SCAN+rVV10's median error is 26% (0.53 eV; always guessing the measured median gives 15%), and it binds too strongly in 21. That misses our mark of 10%.", "A harder search from other starts, begun on another potential, was made for 7 random cases of this sort (1 slower one had not ended, and may do worse). It changed none of 27 barriers by over 0.03 eV, and 1 more had a value in only one of the searches. Rearranged structures are only met by chance, and it met one over 0.1 eV below the usual search's lowest in none of those cases.", "In 4 random cases at steps, one more layer with a finer k-mesh and more vacuum changed barriers by a mean of 0.02 eV (4% of their mean size) and at most 0.05 eV, and adsorption energies by a mean of 0.01 eV (1% or less of their mean size) and at most 0.01 eV. It changed one case's Ehrlich–Schwoebel barriers by more, from +0.09 to -0.06 eV by a hop, and from -0.07 to -0.16 by exchange. Wider terraces weren't tried. "], "meanings": "An adsorption energy is from the clean slab and the free atom, and is negative where the atom binds. The terrace's hop runs along the step, between the first and second rows behind the edge's own, though here its highest saddle lies between the second and the third in r²SCAN+rVV10, PBEsol and RPBE. A barrier for descending counts from the lowest site at the brink, or from the terrace's if the brink has none. An Ehrlich–Schwoebel barrier is the descent's saddle less that of the terrace's hop. In an exchange the adatom takes the place of an atom of the edge, and pushes it out to the step's foot. Exchange on the terrace and along the foot isn't covered, though on some (100) faces it is the terrace's easier move.", "doubts": ["Some of these results are doubtful; see the notes after them."], "energies_eV": {"barrier for hopping on the terrace": {"r²SCAN+rVV10": 0.029, "PBEsol": 0.03, "RPBE": 0.044}, "barrier for hopping along the step's foot": {"r²SCAN+rVV10": 0.257, "PBEsol": 0.369, "RPBE": 0.287}, "barrier for descending by a hop": {"r²SCAN+rVV10": 0.746, "PBEsol": 0.932, "RPBE": 0.752}, "barrier for descending by exchange": {"r²SCAN+rVV10": 0.072, "PBEsol": 0.02, "RPBE": 0.002}, "adsorption energy at the step's foot": {"r²SCAN+rVV10": -4.011, "PBEsol": -4.913, "RPBE": -3.478}, "adsorption energy in the rearranged structure": {"r²SCAN+rVV10": -4.605}}, "agreement_between_methods": ["The barrier for hopping along the step's foot spans 0.112 eV among these 3 methods, or 37% of their mean size.", "The adsorption energy at the step's foot spans 1.435 eV among these 3 methods, or 35% of their mean size.", "Of descent by a hop and descent by exchange, descent by exchange is lower in r²SCAN+rVV10, PBEsol and RPBE.", "They agree on the sign of each energy that more than one of them gives."], "rates_per_second": {"about": "At 25, 100, 250 and 400 °C, for crossing one copy of that saddle from the site that its barrier counts from, by transition-state theory with no tunnelling or recrossing. Every method takes r²SCAN+rVV10's prefactors, which treat the adatom alone, on a held slab, as a quantum harmonic oscillator. The prefactors haven't been checked against measurements, and an error of 0.1 eV in a barrier changes a rate 49-fold at 25 °C and 5.6-fold at 400 °C.", "hopping on the terrace": {"prefactor": "1.5e12, 1.5e12, 1.5e12, 1.5e12 (from vibrations of 1.3, 2.7 and 4.3 THz at the site, and 2.3 and 4.3 THz across the saddle)", "note": "The barrier is under 3 kT from 25 °C in r²SCAN+rVV10, PBEsol and RPBE. The motion is then no longer by separate hops, and the rate is only a scale.", "r²SCAN+rVV10": "4.9e11, 6.1e11, 7.9e11, 9.2e11", "PBEsol": "4.7e11, 6.0e11, 7.8e11, 9.0e11", "RPBE": "2.7e11, 3.9e11, 5.7e11, 7.1e11", "fastest_over_slowest": "1.8, 1.6, 1.4, 1.3"}, "hopping along the step's foot": {"prefactor": "2.4e12, 2.4e12, 2.4e12, 2.4e12 (from vibrations of 2.4, 3.2 and 3.9 THz at the site, and 3.1 and 4.1 THz across the saddle)", "r²SCAN+rVV10": "1.1e8, 8.2e8, 8.1e9, 2.9e10", "PBEsol": "1.4e6, 2.5e7, 6.8e8, 4.2e9", "RPBE": "3.4e7, 3.2e8, 4.2e9, 1.7e10", "fastest_over_slowest": "78, 33, 12, 6.9"}, "descending by a hop": {"prefactor": "1.8e12, 1.8e12, 1.8e12, 1.8e12 (from vibrations of 1.5, 2.7 and 4.2 THz at the site, and 2.4 and 3.8 THz across the saddle)", "r²SCAN+rVV10": "4.5e-1, 1.5e2, 1.2e5, 4.7e6", "PBEsol": "3.2e-4, 4.7e-1, 1.9e3, 1.9e5", "RPBE": "3.6e-1, 1.3e2, 1.0e5, 4.3e6", "fastest_over_slowest": "1.4e3, 3.3e2, 62, 25"}, "descending by exchange": {"prefactor": "1.5e12, 1.5e12, 1.5e12, 1.5e12 (assumed to be that for hopping on the terrace, so these rates may be tenfold off or more)", "note": "The barrier is under 3 kT from 25 °C in r²SCAN+rVV10, PBEsol and RPBE. The motion is then no longer by separate hops, and the rate is only a scale.", "r²SCAN+rVV10": "9.2e10, 1.6e11, 3.1e11, 4.4e11", "PBEsol": "7.0e11, 8.1e11, 9.7e11, 1.1e12", "RPBE": "1.4e12, 1.4e12, 1.4e12, 1.5e12", "fastest_over_slowest": "15, 8.8, 4.7, 3.3"}}, "sites_and_saddles_in_r²SCAN+rVV10": {"terrace site": {"nearest_neighbours_A": "1 Ag at 2.69, 1 Ag at 2.70, 1 Ag at 3.02, 1 Ag at 3.07", "distance_beyond_the_edge's_row_A": -4.96, "height_over_the_edge's_row_A": 2.12, "most_displaced_atom_of_the_slab": "Ag, by 0.20 Å", "adatom's_Bader_charge_e": 1.01, "adatom's_Hirshfeld_moment_muB": 1.71, "cell's_moment_muB": 2.03, "change_in_the_work_function_eV": -0.65, "atoms_around_the_adatom_A": "Zr 0.00 0.00 0.00; Ag -1.57 -0.49 -2.13; Ag 1.59 -0.49 -2.12; Ag 0.01 1.92 -2.33; Ag 0.01 -2.75 -1.37; Ag -2.87 1.98 -2.42; Ag 2.89 1.98 -2.43"}, "saddle on the terrace": {"energy_over_the_terrace_site_eV": 0.029, "nearest_neighbours_A": "1 Ag at 2.70, 1 Ag at 2.74, 1 Ag at 2.81", "distance_beyond_the_edge's_row_A": -5.74, "height_over_the_edge's_row_A": 2.14, "most_displaced_atom_of_the_slab": "Ag, by 0.18 Å", "adatom's_Bader_charge_e": 0.99, "adatom's_Hirshfeld_moment_muB": 1.76, "cell's_moment_muB": 2.06, "change_in_the_work_function_eV": -0.62, "adatom's_rough_share_of_the_motion_along_the_path": 0.64, "atoms_around_the_adatom_A": "Zr 0.00 0.00 0.00; Ag 1.30 -1.32 -1.96; Ag -0.27 1.27 -2.41; Ag -1.72 -1.24 -1.85; Ag 2.59 1.18 -2.22; Ag -0.23 -3.58 -1.29; Ag -3.11 1.20 -2.28"}, "site at the brink": {"energy_over_the_terrace_site_eV": 0.133, "nearest_neighbours_A": "1 Ag at 2.69, 1 Ag at 2.74, 1 Ag at 2.93, 1 Ag at 3.19", "distance_beyond_the_edge's_row_A": -1.31, "height_over_the_edge's_row_A": 2.08, "most_displaced_atom_of_the_slab": "Ag, by 0.30 Å", "adatom's_Bader_charge_e": 0.97, "adatom's_Hirshfeld_moment_muB": 1.78, "cell's_moment_muB": 2.21, "change_in_the_work_function_eV": -0.68, "atoms_around_the_adatom_A": "Zr 0.00 0.00 0.00; Ag -1.00 0.83 -2.35; Ag 0.61 -1.98 -1.80; Ag 1.91 0.69 -2.11; Ag -2.23 -1.59 -1.64; Ag 0.52 3.13 -2.62; Ag 3.41 -1.68 -1.73"}, "saddle of the descent by a hop": {"energy_over_the_terrace_site_eV": 0.879, "nearest_neighbours_A": "2 Ag at 2.70", "distance_beyond_the_edge's_row_A": 1.03, "height_over_the_edge's_row_A": 1.92, "most_displaced_atom_of_the_slab": "Ag, by 0.11 Å", "adatom's_Bader_charge_e": 0.81, "adatom's_Hirshfeld_moment_muB": 2.18, "cell's_moment_muB": 2.46, "change_in_the_work_function_eV": -0.71, "adatom's_rough_share_of_the_motion_along_the_path": 0.95, "atoms_around_the_adatom_A": "Zr 0.00 0.00 0.00; Ag -1.53 0.62 -2.14; Ag 1.53 0.62 -2.14; Ag 0.00 3.00 -2.40; Ag -1.44 -1.59 -3.87; Ag 1.44 -1.59 -3.87"}, "saddle of the descent by exchange": {"energy_over_the_terrace_site_eV": 0.204, "nearest_neighbours_A": "1 Ag at 2.70, 1 Ag at 2.71, 1 Ag at 2.82, 1 Ag at 3.04", "distance_beyond_the_edge's_row_A": -0.98, "height_over_the_edge's_row_A": 1.76, "most_displaced_atom_of_the_slab": "Ag, by 0.99 Å, with its neighbours 1 Ag at 2.61, 1 Zr at 2.70, 1 Ag at 2.76 Å", "adatom's_Bader_charge_e": 1.09, "adatom's_Hirshfeld_moment_muB": 1.58, "cell's_moment_muB": 2.02, "change_in_the_work_function_eV": -0.51, "adatom's_rough_share_of_the_motion_along_the_path": 0.29, "atoms_around_the_adatom_A": "Zr 0.00 0.00 0.00; Ag -0.52 -2.25 -1.40; Ag 1.26 1.26 -2.04; Ag -1.68 1.17 -1.94; Ag 2.39 -1.25 -1.40; Ag -3.07 -1.21 -1.41; Ag 1.16 -1.08 -3.88"}, "site at the step's foot": {"nearest_neighbours_A": "2 Ag at 2.79, 1 Ag at 2.83, 2 Ag at 2.90", "distance_beyond_the_edge's_row_A": 2.54, "height_over_the_edge's_row_A": -0.06, "most_displaced_atom_of_the_slab": "Ag, by 0.11 Å", "adatom's_Bader_charge_e": 1.19, "adatom's_Hirshfeld_moment_muB": 1.38, "cell's_moment_muB": 1.79, "change_in_the_work_function_eV": -0.32, "atoms_around_the_adatom_A": "Zr 0.00 0.00 0.00; Ag 1.51 0.29 -2.33; Ag -1.52 0.29 -2.33; Ag -0.01 -2.18 -1.80; Ag 1.44 2.48 -0.39; Ag -1.45 2.48 -0.40; Ag 0.00 2.73 -2.83; Ag 2.86 -2.13 -1.75; Ag -2.87 -2.13 -1.75"}, "saddle along the step's foot": {"energy_over_the_terrace_site_eV": -0.617, "nearest_neighbours_A": "1 Ag at 2.68, 1 Ag at 2.86, 1 Ag at 2.89, 1 Ag at 2.90", "distance_beyond_the_edge's_row_A": 2.93, "height_over_the_edge's_row_A": -0.08, "most_displaced_atom_of_the_slab": "Ag, by 0.29 Å", "adatom's_Bader_charge_e": 1.14, "adatom's_Hirshfeld_moment_muB": 1.55, "cell's_moment_muB": 2.05, "change_in_the_work_function_eV": -0.37, "adatom's_rough_share_of_the_motion_along_the_path": 0.57, "atoms_around_the_adatom_A": "Zr 0.00 0.00 0.00; Ag -0.01 0.74 -2.58; Ag -0.01 2.82 -0.48; Ag 1.44 -1.77 -1.79; Ag -1.45 -1.76 -1.79; Ag 2.84 0.64 -2.23; Ag -2.86 0.65 -2.23; Ag 2.82 2.82 -0.45; Ag -2.85 2.82 -0.45"}, "rearranged structure": {"energy_over_the_terrace_site_eV": -1.468, "nearest_neighbours_A": "1 Ag at 2.85, 1 Ag at 2.87, 1 Ag at 2.88, 1 Ag at 2.89, 1 Ag at 2.90, 1 Ag at 2.93, 1 Ag at 2.94, 1 Ag at 2.95", "distance_beyond_the_edge's_row_A": 0.14, "height_over_the_edge's_row_A": 0.04, "most_displaced_atom_of_the_slab": "Ag, by 2.98 Å, with its neighbours 1 Ag at 2.73, 1 Ag at 2.81, 2 Ag at 2.82, 1 Zr at 2.89 Å", "adatom's_Bader_charge_e": 1.41, "adatom's_Hirshfeld_moment_muB": 0.82, "cell's_moment_muB": 1.21, "change_in_the_work_function_eV": -0.08, "atoms_around_the_adatom_A": "Zr 0.00 0.00 0.00; Ag -1.40 0.36 -2.46; Ag 0.03 -2.12 -1.92; Ag 1.49 0.36 -2.45; Ag 1.62 -2.36 0.40; Ag -2.90 0.16 -0.03; Ag 1.47 2.50 -0.44; Ag -1.40 2.54 -0.44; Ag 2.95 0.09 0.03; Ag -2.82 -2.07 -1.80; Ag 0.04 2.83 -2.91; Ag 3.00 -2.08 -1.94"}}, "clean_surface": {"work_function_eV": {"r²SCAN+rVV10": 4.37, "PBEsol": 4.47, "RPBE": 4.13}}, "free_atom": {"moment_muB": {"r²SCAN+rVV10": 4.0, "PBEsol": 4.0, "RPBE": 2.0}, "note": "Each is that method's lowest state, while the real atom has 2 unpaired electrons (by ASE's table)."}, "notes_on_the_results": {"doubts": ["The search met a structure in which the atom has gone beneath the surface, or displaced or reacted with its atoms, and which is 0.59 eV lower in r²SCAN+rVV10. So any barriers are those of a metastable adatom. In r²SCAN+rVV10 that structure is the exchange's end.", "The methods give the adatom unlike spins at its lowest site, with 1.4 μB in r²SCAN+rVV10, 0.0 μB in PBEsol and 1.2 μB in RPBE."]}, "run_times": ["r²SCAN+rVV10 relaxation of a bulk metal in the DFT code (1 atoms): 8 s on 8 vCPUs (AMD EPYC).", "r²SCAN+rVV10 relaxation of a clean slab (80 atoms): 582 s on 16 vCPUs (AMD EPYC).", "search for sites and paths on the learned potential PET-MAD-S v1.6.0 (81 atoms): 486 s on 8 vCPUs (AMD EPYC).", "r²SCAN+rVV10 single points that steer the search in the DFT code, 12 runs (81 atoms): 18 to 38 s each on one H100.", "search for sites and paths on the learned potential PET-OMat-S v1.0.0, corrected to the DFT points so far, 5 runs (81 atoms): 202 to 328 s each on 8 vCPUs (AMD EPYC, Intel Xeon).", "r²SCAN+rVV10 points that settle a minimum, and its search for lower states, in the DFT code, 4 runs (81 atoms): 38 to 75 s each on one H100.", "r²SCAN+rVV10 points that settle a saddle, and its search for lower states, in the DFT code, 7 runs (81 atoms): 59 to 109 s each on one H100.", "r²SCAN+rVV10 single point of a clean slab, with the search for lower states, in the DFT code (80 atoms): 479 s on 16 vCPUs (AMD EPYC).", "r²SCAN+rVV10 states of a free atom in the DFT code (1 atoms): 291 s on 8 vCPUs (AMD EPYC).", "r²SCAN+rVV10 single points for the adatom's vibrations in the DFT code, 6 runs (81 atoms): 52 to 77 s each on one H100.", "PBEsol relaxation of a bulk metal in the DFT code (1 atoms): 8 s on 8 vCPUs (AMD EPYC).", "PBEsol relaxation of a clean slab, 2 runs (80 atoms): 45 to 281 s each on 16 vCPUs (AMD EPYC).", "PBEsol single point of a clean slab, with the search for lower states, in the DFT code (80 atoms): 314 s on 16 vCPUs (AMD EPYC).", "PBEsol states of a free atom in the DFT code (1 atoms): 100 s on 8 vCPUs (AMD EPYC).", "PBEsol points that settle a minimum, and its search for lower states, in the DFT code, 3 runs (81 atoms): 40 to 53 s each on one H100.", "PBEsol points that settle a saddle, and its search for lower states, in the DFT code, 4 runs (81 atoms): 52 to 84 s each on one H100.", "RPBE relaxation of a bulk metal in the DFT code (1 atoms): 8 s on 8 vCPUs (AMD EPYC).", "RPBE relaxation of a clean slab, 2 runs (80 atoms): 29 to 292 s each on 16 vCPUs (AMD EPYC).", "RPBE single point of a clean slab, with the search for lower states, in the DFT code (80 atoms): 360 s on 16 vCPUs (AMD EPYC).", "RPBE states of a free atom in the DFT code (1 atoms): 22 s on 8 vCPUs (AMD EPYC).", "RPBE points that settle a minimum, and its search for lower states, in the DFT code, 3 runs (81 atoms): 36 to 54 s each on one H100.", "RPBE points that settle a saddle, and its search for lower states, in the DFT code, 4 runs (81 atoms): 46 to 68 s each on one H100."]}